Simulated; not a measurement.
{"formula": "SrAl4", "space_group": "I4/mmm", "property": "shifts of the vibrations at Γ with pressure", "method": {"name": "harmonic modes at Γ, from force constants by perturbation theory in r²SCAN, in cells with 2% less and more volume, with the shape and atoms relaxed", "program": "The DFT code, with our own scripts for the modes and their slopes", "known_error": "In our only test on a metal, Sb, the slope was nearly twice the measured one, while in 14 insulators without moments, half of 62 measured slopes, all under 10 cm⁻¹ per GPa, were met within 0.4."}, "notes": ["A Grüneisen parameter is −d ln ν/d ln V, and a slope is that times the frequency over the bulk modulus, both at zero pressure and 0 K.", "In our tests, two codes' Grüneisen parameters differed by up to 0.15 for lines above 170 cm⁻¹, and mostly by up to 0.4 for those from 90 to 150, and none under 90 was compared. For a line near 90 cm⁻¹ that pressure softens fast, they were −5.9 and −4.4.", "In our tests on 20 non-magnetic metals in r²SCAN, 1.5 times the k-points along each axis changed the highest line's Grüneisen parameter by 3% or less in 18, and by 10 and 14% in the other two.", "The k-points can move a metal's low modes far: in our tests a denser mesh raised one by half in one metal, and made a large imaginary one real in another."], "caution": "Some of these results are doubtful; see the notes after them.", "structure": {"cell": {"a": 4.455, "c": 11.208}, "sites": [["Sr", "2a", 0, 0, 0], ["Al", "4d", 0, 0.5, 0.25], ["Al", "4e", 0, 0, 0.3833]], "relaxed_in": "r²SCAN", "starting_structure": "a calculated one from the Materials Project"}, "values": {"highest_mode_slope_cm-1_per_GPa": 9.5, "highest_mode_gruneisen_parameter": 1.48, "least_gruneisen_parameter_of_modes_from_50_cm-1": 1.16, "modes": [{"frequency_cm-1": 60, "symmetry": "Eg", "allowed_in": "Raman", "gruneisen_parameter": 3.0, "slope_cm-1_per_GPa": 3.1, "kinetic_energy_and_motion": "Al 100%"}, {"frequency_cm-1": 123, "symmetry": "A2u", "allowed_in": "infrared", "gruneisen_parameter": 1.9, "slope_cm-1_per_GPa": 4.1, "kinetic_energy_and_motion": "Sr 55%, Al 45%"}, {"frequency_cm-1": 140, "symmetry": "Eu", "allowed_in": "infrared", "gruneisen_parameter": 2.0, "slope_cm-1_per_GPa": 4.8, "kinetic_energy_and_motion": "Sr 55%, Al 45%"}, {"frequency_cm-1": 244, "symmetry": "B1g", "allowed_in": "Raman", "gruneisen_parameter": 1.29, "slope_cm-1_per_GPa": 5.5, "kinetic_energy_and_motion": "Al 100%"}, {"frequency_cm-1": 287, "symmetry": "Eu", "allowed_in": "infrared", "gruneisen_parameter": 1.52, "slope_cm-1_per_GPa": 7.7, "kinetic_energy_and_motion": "Al 99%"}, {"frequency_cm-1": 311, "symmetry": "Eg", "allowed_in": "Raman", "gruneisen_parameter": 1.44, "slope_cm-1_per_GPa": 7.8, "kinetic_energy_and_motion": "Al 100%"}, {"frequency_cm-1": 324, "symmetry": "A2u", "allowed_in": "infrared", "gruneisen_parameter": 1.16, "slope_cm-1_per_GPa": 6.6, "kinetic_energy_and_motion": "Al 100%"}, {"frequency_cm-1": 368, "symmetry": "A1g", "allowed_in": "Raman", "gruneisen_parameter": 1.48, "slope_cm-1_per_GPa": 9.5, "kinetic_energy_and_motion": "Al 100%"}], "bulk_modulus_GPa": 57, "percent_change_of_axes_for_1_percent_of_volume": {"a": 0.37, "c": 0.26}}, "ground_state": {"method": "r²SCAN", "program": "dft", "energy_above_hull_meV_per_atom": 0, "magnetic_order": "none"}, "notes_on_the_results": {"notes": ["If it's really a metal, free electrons largely hide the infrared lines.", "A separate calculation of its harmonic spectrum, by frozen waves, found no imaginary mode at its own wavevectors."]}, "run_times": {"this_property": ["r²SCAN relaxation in a fixed cell, 5 runs (5 atoms, 864 k-points): from 6 s (2 steps) to 8 s (3 steps) on 16 vCPUs (AMD EPYC), summing to 32 s.", "r²SCAN DFPT Γ-point phonons with their ground state, 3 runs (5 atoms, 864 k-points): 33 to 41 s each on 16 vCPUs (AMD EPYC), summing to 1.9 min.", "Together these used 39 vCPU-minutes."]}}